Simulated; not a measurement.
{"formula": "Hf2ON2", "space_group": "P1", "property": "band gap under pressure", "method": {"name": "r²SCAN, from cells of slightly less and more volume with the shape and atoms relaxed, at 0 K", "program": "dft", "known_error": "In our tests of r²SCAN on nine mostly stiff crystals without moments, the gap's dE/d ln V was on average 1.0 eV from the measured one and its dE/dP 7 meV per GPa, though a soft crystal's error per GPa can be many times that."}, "notes": ["The slopes leave out spin–orbit coupling, which can change them.", "The remaining notes are on the crystal's structure and ground state.", "The gap in r²SCAN is typically 20 to 30% too narrow, by our tests."], "caution": "Some of these results are doubtful; see the notes after them.", "values": {"gap_slope_with_pressure_meV_per_GPa": -6.1, "gap_slope_with_log_volume_eV": 1.38, "least_direct_gap_slope_with_log_volume_eV": 0.8, "hydrostatic_bulk_modulus_GPa": 226}, "structure": {"cell": {"a": 8.701, "b": 8.704, "c": 8.708, "alpha": 109.4, "beta": 109.61, "gamma": 109.39}, "sites": [["Hf", "1a", 0, 0, 0], ["Hf", "1a", 0.0002, 0.494, 0.4993], ["Hf", "1a", 0.0345, 0.2881, 0.8212], ["Hf", "1a", 0.2216, 0.2517, 0.5469], ["Hf", "1a", 0.2441, 0.0434, 0.7881], ["Hf", "1a", 0.2506, 0.5458, 0.2971], ["Hf", "1a", 0.2866, 0.8199, 0.0444], ["Hf", "1a", 0.4689, 0.7771, 0.7445], ["Hf", "1a", 0.4992, 0.0698, 0.5712], ["Hf", "1a", 0.4995, 0.5714, 0.0774], ["Hf", "1a", 0.528, 0.2713, 0.3159], ["Hf", "1a", 0.7201, 0.759, 0.5461], ["Hf", "1a", 0.7373, 0.5225, 0.7868], ["Hf", "1a", 0.7524, 0.0432, 0.3021], ["Hf", "1a", 0.784, 0.328, 0.0431], ["Hf", "1a", 0.961, 0.7828, 0.26], ["O", "1a", 0.015, 0.2602, 0.0701], ["O", "1a", 0.0249, 0.7662, 0.0313], ["O", "1a", 0.2041, 0.7599, 0.7583], ["O", "1a", 0.4802, 0.4883, 0.2787], ["O", "1a", 0.5179, 0.7951, 0.014], ["O", "1a", 0.5196, 0.0628, 0.8367], ["O", "1a", 0.8026, 0.5532, 0.5655], ["O", "1a", 0.9862, 0.0443, 0.2508], ["N", "1a", 0.0223, 0.5778, 0.297], ["N", "1a", 0.2146, 0.9884, 0.5176], ["N", "1a", 0.2381, 0.5702, 0.0533], ["N", "1a", 0.262, 0.5026, 0.5294], ["N", "1a", 0.2814, 0.0784, 0.0617], ["N", "1a", 0.3012, 0.3086, 0.827], ["N", "1a", 0.4801, 0.3105, 0.5484], ["N", "1a", 0.4905, 0.8065, 0.5173], ["N", "1a", 0.5101, 0.0176, 0.3211], ["N", "1a", 0.7026, 0.5232, 0.0144], ["N", "1a", 0.7174, 0.7723, 0.8064], ["N", "1a", 0.7371, 0.2601, 0.2428], ["N", "1a", 0.7603, 0.8073, 0.334], ["N", "1a", 0.7829, 0.2935, 0.7826], ["N", "1a", 0.9773, 0.0034, 0.747], ["N", "1a", 0.9768, 0.2714, 0.5607]], "relaxed_in": "r²SCAN", "starting_structure": "a calculated one from the Materials Project"}, "ground_state": {"method": "r²SCAN", "program": "dft", "energy_above_hull_meV_per_atom": 0, "band_gap_eV": 2.29, "band_gap_with_spin_orbit_eV": 2.28, "magnetic_order": "none"}, "notes_on_the_results": {"notes": ["With 2% less and more volume (steps of 0.02 in ln V), and the shape and atoms relaxed, the pressure changes by +4.71 and −4.32 GPa, which is a bulk modulus of 226 GPa. Each 1% of volume changes a by 0.33%, b by 0.33% and c by 0.34%, and the angles too.", "The r²SCAN gap changes by −28 meV when squeezed and by +27 meV when stretched, so dE/d ln V is 1.38 eV and dE/dP is −6.1 meV per GPa.", "The least direct gap changes by −17 meV when squeezed and by +15 meV when stretched, so its dE/d ln V is 0.80 eV and its dE/dP is −3.5 meV per GPa.", "A slope of under 1 eV in the volume is within the method's error, so even its sign is unsure."]}, "run_times": {"this_property": ["r²SCAN relaxation in a fixed cell, 9 runs (40 atoms, 96 k-points): from 2.6 min (3 steps) to 4.6 min (4 steps) on 16 vCPUs (AMD EPYC), summing to 33 min.", "r²SCAN single point with band energies, 3 runs (40 atoms, 3×3×3 k-mesh, bands at 54 k-points): 52 to 61 s each on 16 vCPUs (AMD EPYC), summing to 2.8 min.", "Together these used 9.5 vCPU-hours."]}}